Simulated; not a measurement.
{"formula": "CsGaSe3", "space_group": "P2_1/c", "property": "band gap under pressure", "method": {"name": "r²SCAN+rVV10, from cells of slightly less and more volume with the shape and atoms relaxed, at 0 K", "program": "dft", "known_error": "In our tests of r²SCAN on nine mostly stiff crystals without moments, the gap's dE/d ln V was on average 1.0 eV from the measured one and its dE/dP 7 meV per GPa, though a soft crystal's error per GPa can be many times that."}, "notes": ["The remaining notes are on the crystal's structure and ground state.", "The gap in r²SCAN+rVV10 is typically 20 to 30% too narrow, by our tests."], "caution": "Some of these results are doubtful; see the notes after them.", "structure": {"cell": {"a": 7.633, "b": 12.934, "c": 6.677, "beta": 105.87}, "sites": [["Cs", "4e", 0.2432, 0.0803, 0.2081], ["Ga", "4e", 0.321, 0.7268, 0.3588], ["Se", "4e", 0.0508, 0.6757, 0.8632], ["Se", "4e", 0.2112, 0.5747, 0.153], ["Se", "4e", 0.5025, 0.6702, 0.6908]], "relaxed_in": "r²SCAN+rVV10", "starting_structure": "a measured one from the Crystallography Open Database"}, "values": {"gap_slope_with_pressure_meV_per_GPa": -9.7, "gap_slope_with_log_volume_eV": 0.15, "least_direct_gap_slope_with_log_volume_eV": -0.34, "hydrostatic_bulk_modulus_GPa": 15.3}, "ground_state": {"method": "r²SCAN+rVV10", "program": "dft", "energy_above_hull_meV_per_atom": 5, "band_gap_eV": 2.06, "magnetic_order": "none"}, "notes_on_the_results": {"notes": ["With 2% less and more volume (steps of 0.02 in ln V), and the shape and atoms relaxed, the pressure changes by +0.33 and −0.29 GPa, which is a bulk modulus of 15.3 GPa. Each 1% of volume changes a by 0.41%, b by 0.28% and c by 0.31%, and the angles too.", "The r²SCAN+rVV10 gap changes by −3 meV when squeezed and by +3 meV when stretched, so dE/d ln V is 0.15 eV and dE/dP is −9.7 meV per GPa.", "The least direct gap changes by +7 meV when squeezed and by −6 meV when stretched, so its dE/d ln V is −0.34 eV and its dE/dP is 22.6 meV per GPa.", "A slope of under 1 eV in the volume is within the method's error, so even its sign is unsure."]}, "run_times": {"this_property": ["r²SCAN+rVV10 relaxation in a fixed cell, 9 runs (20 atoms, 60 k-points): from 28 s (3 steps) to 91 s (6 steps) on 16 vCPUs, summing to 7.7 min.", "r²SCAN+rVV10 single point with band energies, 3 runs (20 atoms, 20 k-points, bands at 31 k-points): 13 to 26 s each on 16 vCPUs, summing to 56 s.", "Together these used 2.3 vCPU-hours."]}}